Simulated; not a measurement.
{"formula": "K3VCl6", "space_group": "P2_1/c", "property": "relaxed structure and formation energy", "method": {"name": "r²SCAN+U+rVV10 (U = 1 eV on V)", "program": "dft", "known_error": "On oxides and halides with a U in our tests, it missed measured formation enthalpies by 0.03 eV per atom and volumes by 2% on average. Its competing phases and elements may have used any of our builds. Put on one zero, their energies agreed within 0.13 meV per atom in nine of ten, but about one magnetic run in fifty ended in another state."}, "notes": ["A learned potential took the relaxation's first steps, and DFT finished it. No distortion of lower symmetry was looked for, except any that an order of spins or orbitals brings, so the crystal may be unstable against one.", "The hull is built from a list of measured and predicted phases of these elements, in the same method. Most of those were relaxed by a learned potential and then loosely by DFT, which in a few left the potential's cell as it was.", "The energies of the metals with a U, and of O₂, F₂ and Cl₂, each have a shift that is fitted to measured formation enthalpies.", "A label such as K1 counts that element's sites, in the structure's order.", "The formation energy is relative to bcc K, V's fitted energy and Cl₂'s fitted energy.", "In our tests on five chlorides and bromides, the gap in r²SCAN with a U was up to 1.5 eV too narrow.", "r²SCAN+U+rVV10 can choose the wrong magnetic order, or give one to a crystal that really has none."], "caution": "Some of these results are doubtful; see the notes after them.", "values": {"formation_energy_eV_per_atom": -1.968, "energy_above_hull_meV_per_atom": 23, "band_gap_eV": 1.62, "gap_is_direct": false, "least_direct_gap_eV": 1.64, "density_g_per_cm3": 2.31, "volume_Å3_per_atom": 27.38, "magnetic_order": "ferromagnetic", "kind_of_order_is_decided_in_this_method": false, "net_moment_μB_per_formula_unit": 2.0, "dimensions_of_bonding": 3, "is_polar": false, "nearest_neighbours_Å": {"V–Cl": 2.39, "K–Cl": 2.99}, "neighbours": {"K1": "6 Cl (2 at 2.99, 2 at 3.01 and 2 at 3.04 Å) [KCl₆ octahedron, angles 87 to 93°]", "K2": "8 Cl at 3.09 to 3.62 Å [1 more Cl at 4.21 Å]", "V": "6 Cl (2 at 2.39, 2 at 2.40 and 2 at 2.41 Å) [VCl₆ octahedron]", "Cl1": "1 V at 2.39 Å and 3 K (1 at 2.99, 1 at 3.09 and 1 at 3.10 Å)", "Cl2": "1 V at 2.40 Å and 4 K at 3.01 to 3.60 Å", "Cl3": "1 V at 2.41 Å and 4 K at 3.04 to 3.62 Å"}, "lowest_mixture_of_other_formulas": [{"formula": "K3V2Cl9", "space_group": "P6_3/mmc", "share_of_atoms": 0.7, "formation_energy_eV_per_atom": -1.848, "structure_is_by_analogy": true}, {"formula": "KCl", "space_group": "Fm-3m", "share_of_atoms": 0.3, "formation_energy_eV_per_atom": -2.232, "structure_is_from": "the Materials Project"}], "energy_above_that_mixture_meV_per_atom": -5}, "structure": {"cell": {"a": 7.067, "b": 7.579, "c": 12.497, "beta": 125.11}, "sites": [["K", "2a", 0, 0, 0], ["K", "4e", 0.2811, 0.0793, 0.7514], ["V", "2d", 0.5, 0, 0.5], ["Cl", "4e", 0.1691, 0.0361, 0.2799], ["Cl", "4e", 0.2708, 0.6661, 0.0502], ["Cl", "4e", 0.4013, 0.2303, 0.0592]], "relaxed_in": "r²SCAN+U+rVV10 (U = 1 eV on V)", "before_relaxation": {"source": "a calculated one from the Alexandria database", "space_group": "P2_1/c", "cell": {"a": 7.297, "b": 7.658, "c": 12.725, "beta": 124.67}, "sites": [["K", "2a", 0, 0, 0], ["K", "4e", 0.2739, 0.0693, 0.7501], ["V", "2d", 0.5, 0, 0.5], ["Cl", "4e", 0.1785, 0.037, 0.2849], ["Cl", "4e", 0.2826, 0.6715, 0.0497], ["Cl", "4e", 0.4004, 0.2373, 0.0617]]}}, "notes_on_the_results": {"notes": ["The crystal lies 23 meV per atom above another structure of this formula, one built by analogy with a form of K₃RhCl₆, in space group P2_1/c too but with its atoms arranged differently. That structure has a formation energy of −1.991 eV per atom and 26.1 Å³ per atom, and is listed with 40 atoms in its primitive cell. On its own mesh of k-points, that structure's gap is 1.6 eV in r²SCAN+U+rVV10 (a full calculation may find another magnetic order, and a gap that differs by about 1 eV).", "The magnetic order is undecided, since the lowest states are too close to rank with confidence. The spins lie 7.1 Å or more apart and hardly couple, so they would be paramagnetic at all but the lowest temperatures.", "The gap depends on the order: in r²SCAN+U+rVV10 and on the same k-points, another state, with opposed spins and no net moment, has a gap that is 0.06 eV wider.", "Occupations of the d shells' natural orbitals, out of 1 for each spin, with U = 1 eV on V: V, majority 0.99 × 2, 0.28 × 2, 0.12 and minority 0.23 × 2, 0.09, 0.07 × 2.", "The electrons with a U may settle in several states, and this is the lowest that a search found in this cell.", "The band gap is indirect, from the zone-boundary point k = (0.5, 0.5, −0.5) to Γ. Both edges of the gap belong to the majority spin. The least direct gap within one spin lies at the zone-boundary point k = (0.5, 0.5, −0.5). Here k is in the reciprocal axes of the conventional cell."]}, "run_times": {"relaxation_and_ground_state": ["The learned potential PET-OMat, first guess at the structure, which DFT may not use (20 atoms): 11 s on 4 vCPUs (Intel Xeon).", "r²SCAN+U+rVV10 single point, 11 runs (spin-polarised): from 10 s (40 atoms, 9 k-points, light settings) to 36 s (20 atoms, 72 k-points) on 16 vCPUs, summing to 3.4 min.", "r²SCAN+U+rVV10 single point, 4 runs (20 atoms, 12 k-points, light settings): from 15 s to 26 s (spin-polarised) on 4 vCPUs (Intel Xeon), summing to 84 s.", "r²SCAN+U+rVV10 search for the lowest filling of the orbitals, 2 runs (20 atoms, 4 k-points, spin-polarised, light settings): 43 s to 8.1 min each on 4 vCPUs (Intel Xeon).", "r²SCAN+U+rVV10 relaxation (20 atoms, 24 k-points, spin-polarised, 5 steps): 15 s on 16 vCPUs (AMD EPYC).", "r²SCAN+U+rVV10 single point with band energies, 2 runs (20 atoms, 72 k-points, spin-polarised): 25 s (bands at 55 k-points) and 29 s (bands at 10 k-points) on 16 vCPUs (Intel Xeon).", "Together these used 1.9 vCPU-hours."]}}